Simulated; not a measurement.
{"formula": "TlSrScCl6", "space_group": "P-31c", "property": "spin–orbit splittings at the band edges", "method": {"name": "r²SCAN with spin–orbit coupling", "program": "dft", "known_error": "In our tests on 11 semiconductors with no atom heavier than tellurium, r²SCAN's split-off energies were typically 5% under the measured ones (in Carrier and Wei, arXiv:cond-mat/0403409), while its gaps are usually too narrow, and its spin splittings have had only one test against measurement (Sakano et al., arXiv:1205.3005)."}, "notes": ["The bands, and so the gap, were made self-consistent with spin–orbit coupling, with no atom moved.", "The crystal has an inversion, which with time reversal keeps every level twofold, so no band's spins are split.", "The remaining notes are on the crystal's structure and ground state.", "The gap of a halide in r²SCAN+rVV10 is typically 25 to 35% too narrow, by our tests."], "structure": {"cell": {"a": 7.148, "c": 12.515}, "sites": [["Tl", "2b", 0, 0, 0], ["Sr", "2c", "1/3", "2/3", 0.25], ["Sc", "2d", "2/3", "1/3", 0.25], ["Cl", "12i", 0.0405, 0.392, 0.634]], "relaxed_in": "r²SCAN+rVV10", "starting_structure": "a calculated one from the Alexandria database"}, "values": {"r²SCAN_gap_without_the_coupling_eV": 3.56, "r²SCAN_gap_with_the_coupling_eV": 3.52, "valence_top_at": "Γ", "conduction_bottom_at": "M", "valence_spin_splitting_meV": 0, "valence_spin_splitting_coefficient_α_eV_Å": 0, "conduction_spin_splitting_meV": 0, "conduction_spin_splitting_coefficient_α_eV_Å": 0}, "ground_state": {"method": "r²SCAN+rVV10", "program": "dft", "energy_above_hull_meV_per_atom": 49, "magnetic_order": "none"}, "notes_on_the_results": {"notes": ["Without the coupling, neither edge is a threefold level that lies clear of the other bands, so no split-off energy is given."]}, "run_times": {"this_property": ["r²SCAN single point, 2 runs (18 atoms): 21 s (75 k-points) and 24 s (32 k-points) on 4 vCPUs (Intel Xeon).", "r²SCAN single point with band energies (18 atoms, 32 k-points, bands at 25 k-points): 11 s on 16 vCPUs (Intel Xeon).", "r²SCAN single point with band energies (18 atoms, 32 k-points, bands at 9 k-points): 19 s on 4 vCPUs (Intel Xeon).", "r²SCAN+SOC single point with band energies (18 atoms, 32 k-points, with a search for the band edges over many further k-points): 28 s on 16 vCPUs (Intel Xeon).", "Together these used 15 vCPU-minutes."]}}